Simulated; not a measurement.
{"formula": "ScRuAl", "space_group": "I4mm", "property": "Bader charges", "method": {"name": "r²SCAN, with Bader's analysis of the density", "program": "our DFT code", "known_error": "In our tests on over 100 crystals, our DFT code's and VASP's mean charges of an element differed by 0.01 e in the median, and by about 0.3 e at most, in perchlorates, where our DFT code's match a calculation with all the electrons."}, "notes": ["A Bader charge is not an oxidation state: in a salt it's usually smaller, and in an alloy it also counts how the atoms share the space.", "Our own script averages the atoms' charges, and gives any maximum of the density on a bond between two like atoms of a non-metal or metalloid to those atoms.", "Electrons between the atoms, as in an electride, count as an atom's unless the density has a maximum there."], "caution": "The crystal's structure or ground state is in some doubt; see the notes after the results.", "structure": {"cell": {"a": 3.202, "c": 9.572}, "sites": [["Sc", "2a", 0, 0, 0], ["Ru", "2a", 0, 0, 0.3328], ["Al", "2a", 0, 0, 0.7034]], "relaxed_in": "r²SCAN", "starting_structure": "a calculated one from the Open Quantum Materials Database"}, "values": {"mean_charges_e": {"Sc": 1.48, "Ru": -2.38, "Al": 0.91}, "mean_basin_volumes_Å3": {"Sc": 10.8, "Ru": 26.1, "Al": 12.1}}, "ground_state": {"method": "r²SCAN", "program": "our DFT code", "energy_above_hull_meV_per_atom": 3, "magnetic_order": "none"}, "notes_on_the_results": {"notes": ["The remaining notes are on the crystal's structure and ground state.", "The ground state's bands, in r²SCAN, touch or overlap only slightly, and that functional can close a real gap."]}, "run_times": {"this_property": ["Our DFT code, r²SCAN single point with Bader charges (3 atoms, 4,608 k-points): 20 s on 4 vCPUs (AMD EPYC)."]}}